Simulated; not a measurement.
{"material": "amorphous SiO₂/largely crystalline HfO₂ with an oxide layer of 75% La and 25% Tl", "family": "dipole layers between amorphous silica and largely crystalline hafnia", "design": {"dopant": "Tl", "codopant": "La", "share": 75}, "added_cations_1e14_per_cm2": {"La": 5.44, "Tl": 1.81}, "method": "Learned potentials made this structure. NEP89 quenched the two films, and PET-MAD relaxed them, and then, with every mass set to 25 u, melted the middle of the stack at 5000 K, held it at 3200 K for 4.5 ps, cooled it to 1400 K in 9 ps and then to 100 K, and relaxed it. r²SCAN at 500 eV (PAW, Γ point, dipole correction) then relaxed it for up to 12 steps, towards 0.12 eV/Å. Atoms tagged 0 stayed where the potentials put them, and those tagged 2 moved as one body. The undoped stacks' and crystalline oxides' values were calculated beforehand in the DFT code, with the same PAW files. A threshold shift is the vacuum step of a blank, which is the same stack with a layer of HfO₂, less this stack's.", "check_against_measurements": "This method missed its check: for six elements, differences between mean shifts were 0.32 V off, where 0.25 was allowed and predicting no change gives 0.44. That supports a large change's direction, and not its size. The other quantities are unchecked. No measured shift was compared for Tl.", "limits": "There is no silicon channel, gate metal or fixed charge, and the layer was put at the interface by hand. The potentials have no explicit long-range electrostatics. PET-MAD's energies favour large dipoles more than r²SCAN's do, so it probably exaggerates differences between layers. The slab's free faces can set its gap. The melt's height is fixed by an assumed volume for each oxide, which the added thickness mostly repeats.", "note": "This is one small glass. Its step scatters from glass to glass by 0.6 to 1.2 V, depending on the layer, so only the mean of many is a prediction. A state's shares are as the DFT code divides it among the atoms, and another division would give other shares.", "zero_of_the_shifts": "The blank only adds HfO₂ to HfO₂, which should shift nothing, yet its vacuum step lies 0.26 ± 0.05 V from that of the stack with no layer, for an unknown cause. So the zero of these shifts is unsure by about that much, and those from the blank were mostly more negative than the measured ones.", "threshold_shift_of_all_cells_V": {"mean": -0.825, "standard_error": 0.069, "cells": 127, "mean_from_the_stack_with_no_layer": -0.556}, "r2SCAN": {"vacuum_step_hafnia_less_silica_eV": -0.694, "slab_gap_eV": 3.996, "highest_filled_state_shares": {"O": 0.66, "Si": 0.02, "Hf": 0.0, "La": 0.04, "Tl": 0.28}, "lowest_empty_state_shares": {"O": 0.39, "Si": 0.0, "Hf": 0.61, "La": 0.0, "Tl": 0.0}, "threshold_shift_V": -0.257, "largest_force_left_eV_per_angstrom": 0.214, "dopants": {"La": {"effective_coordination_number": 4.77, "oxygen_bond_angstrom": 2.392, "share_of_its_oxygens_on_Si": 0.52, "share_of_its_oxygens_on_Hf": 0.52}, "Tl": {"effective_coordination_number": 5.65, "oxygen_bond_angstrom": 2.83, "share_of_its_oxygens_on_Si": 0.92, "share_of_its_oxygens_on_Hf": 0.08}}, "Si_O_Si_bridges": 41, "oxygens_on_one_Si": 14, "O_O_bonds": 0}, "structure_from_the_learned_potentials": {"cell_angstrom": [10.5, 10.5, 29.0], "elements": "O O O O Si O O Si O O O Si O O Si O O Si O O O O O O O O O O Si O Si O Si O O Si O Si O O O O Si O Si O O Si O O Si Si Si O O Si O O O O O Si Si O Si Si O Si Si Si O O O O O O O O O O Hf Hf Hf Hf Hf O Hf O O Hf Hf O O O O O O O O Hf O O O Hf Hf O Hf O O Hf Hf O Hf O O Hf O O O O O O Hf O O Hf Hf Hf O O Hf Hf Hf O Hf O O O O O O O O O La O O Tl O O La La O Tl O La O La O O La O", "tags": "010000101011000010001100101101100111011101101010101010001111111000110110212121212221211122121222221122121221111222212111122112112111222211111221111111111111111111", "positions_angstrom": [[1.927, 1.31, 7.505], [2.92, 10.38, 13.794], [3.949, 4.829, 5.734], [0.362, 1.265, 5.384], [1.901, 1.433, 5.872], [4.692, 8.739, 5.25], [6.418, 4.643, 13.116], [2.369, 4.428, 5.864], [9.642, 0.756, 11.847], [0.579, 6.617, 7.308], [2.834, 3.318, 16.603], [5.734, 4.959, 11.71], [9.398, 4.539, 7.085], [5.057, 4.369, 7.935], [8.849, 8.543, 5.93], [2.846, 0.21, 5.358], [0.197, 8.983, 11.643], [0.757, 1.27, 8.622], [10.086, 7.746, 5.208], [2.122, 8.178, 5.729], [4.87, 1.624, 14.395], [9.623, 3.83, 11.533], [7.41, 8.107, 5.297], [7.438, 3.297, 8.31], [5.657, 2.376, 9.847], [5.612, 6.641, 6.544], [7.255, 7.547, 9.527], [4.819, 8.041, 9.518], [5.364, 5.053, 6.504], [0.92, 6.56, 11.89], [3.018, 3.203, 11.498], [6.166, 9.104, 7.368], [8.04, 3.655, 6.833], [1.719, 4.086, 11.277], [0.199, 5.069, 9.404], [8.679, 8.206, 9.134], [9.86, 1.13, 7.817], [10.1, 10.232, 10.74], [3.174, 2.093, 10.293], [0.549, 2.586, 9.51], [2.357, 2.89, 5.31], [8.878, 9.695, 9.756], [7.596, 5.426, 16.502], [6.804, 4.389, 6.023], [0.293, 3.842, 10.489], [1.598, 4.3, 7.32], [6.383, 8.976, 11.621], [5.981, 8.136, 6.06], [4.642, 0.748, 11.849], [1.528, 5.65, 5.109], [4.585, 1.276, 10.299], [9.491, 1.085, 6.23], [6.1, 3.72, 9.079], [8.904, 10.156, 5.778], [3.611, 9.394, 7.556], [0.962, 7.053, 5.791], [4.308, 4.166, 11.538], [8.962, 7.334, 12.733], [9.732, 7.306, 9.997], [0.845, 0.052, 9.689], [6.486, 4.716, 10.277], [3.874, 1.089, 13.279], [6.057, 7.825, 10.592], [8.875, 8.168, 7.504], [4.966, 9.235, 8.447], [0.256, 5.11, 7.823], [5.531, 6.598, 11.561], [10.087, 7.441, 11.611], [3.306, 9.262, 5.956], [3.132, 9.093, 14.881], [4.922, 0.082, 9.308], [8.444, 2.309, 6.01], [2.626, 6.538, 23.829], [2.589, 0.062, 20.239], [2.622, 1.289, 23.832], [7.627, 9.593, 14.356], [6.124, 8.978, 23.887], [8.235, 8.112, 17.958], [4.371, 1.328, 21.877], [10.268, 1.739, 14.606], [9.625, 5.167, 22.357], [4.374, 2.581, 23.462], [0.876, 7.83, 23.459], [2.662, 9.19, 18.31], [7.873, 7.831, 23.459], [8.195, 3.155, 18.989], [0.878, 6.898, 19.747], [5.798, 2.35, 19.121], [7.874, 1.331, 21.877], [0.875, 2.58, 23.46], [2.499, 4.157, 18.39], [2.625, 8.979, 23.891], [9.651, 0.496, 20.052], [0.876, 4.052, 22.071], [0.87, 1.33, 21.875], [2.625, 3.73, 23.889], [9.623, 6.535, 23.829], [7.872, 6.58, 21.874], [6.096, 7.828, 19.548], [1.79, 6.175, 13.667], [6.123, 6.537, 23.829], [9.625, 3.726, 23.882], [4.067, 7.761, 17.878], [2.627, 10.417, 22.362], [1.047, 1.434, 19.783], [6.124, 1.288, 23.832], [6.124, 5.167, 22.358], [6.15, 5.349, 20.258], [9.668, 8.09, 20.065], [9.668, 4.416, 18.3], [6.237, 4.178, 18.662], [7.874, 9.304, 22.071], [6.124, 10.417, 22.362], [9.625, 8.975, 23.883], [6.125, 3.729, 23.886], [7.715, 1.274, 19.646], [4.372, 6.578, 21.872], [0.864, 8.195, 18.161], [4.342, 10.441, 18.188], [3.565, 5.486, 13.885], [2.595, 9.753, 16.263], [4.374, 4.052, 22.072], [4.374, 7.829, 23.459], [0.521, 2.917, 18.436], [6.428, 4.263, 16.563], [7.875, 2.581, 23.46], [9.682, 9.49, 18.142], [7.954, 7.071, 19.731], [4.374, 9.302, 22.073], [2.85, 2.537, 19.557], [4.342, 6.733, 19.651], [4.382, 1.088, 19.763], [9.626, 10.417, 22.36], [0.878, 9.303, 22.073], [2.625, 5.166, 22.359], [7.874, 4.053, 22.07], [6.138, 0.144, 20.313], [9.611, 5.46, 20.08], [9.02, 4.659, 16.306], [2.573, 5.378, 20.191], [7.104, 6.721, 15.765], [9.625, 1.285, 23.832], [0.873, 6.578, 21.875], [10.096, 9.959, 16.289], [9.39, 3.664, 13.776], [2.899, 2.39, 12.917], [4.664, 8.62, 14.946], [7.166, 0.92, 12.663], [7.761, 5.625, 18.177], [1.984, 8.02, 14.412], [4.594, 3.869, 14.974], [6.104, 8.942, 17.266], [2.672, 7.913, 19.987], [2.161, 7.248, 9.691], [4.385, 5.019, 18.342], [1.342, 1.385, 16.108], [0.929, 5.481, 18.167], [6.609, 7.726, 13.68], [7.882, 0.182, 18.067], [0.62, 4.872, 14.405], [9.785, 9.855, 14.043], [1.115, 0.279, 18.216]]}, "structure_after_r2SCAN": {"cell_angstrom": [10.5, 10.5, 29.0], "elements": "O O O O Si O O Si O O O Si O O Si O O Si O O O O O O O O O O Si O Si O Si O O Si O Si O O O O Si O Si O O Si O O Si Si Si O O Si O O O O O Si Si O Si Si O Si Si Si O O O O O O O O O O Hf Hf Hf Hf Hf O Hf O O Hf Hf O O O O O O O O Hf O O O Hf Hf O Hf O O Hf Hf O Hf O O Hf O O O O O O Hf O O Hf Hf Hf O O Hf Hf Hf O Hf O O O O O O O O O La O O Tl O O La La O Tl O La O La O O La O", "tags": "010000101011000010001100101101100111011101101010101010001111111000110110212121212221211122121222221122121221111222212111122112112111222211111221111111111111111111", "positions_angstrom": [[1.927, 1.31, 7.505], [3.077, 10.851, 13.807], [3.949, 4.829, 5.734], [0.362, 1.265, 5.384], [1.901, 1.433, 5.872], [4.692, 8.739, 5.25], [6.298, 4.495, 12.95], [2.369, 4.428, 5.864], [9.796, 0.962, 11.622], [0.579, 6.617, 7.308], [3.1, 3.818, 16.576], [5.681, 5.079, 11.613], [9.398, 4.539, 7.085], [5.057, 4.369, 7.935], [8.849, 8.543, 5.93], [2.846, 0.21, 5.358], [0.022, 9.06, 11.748], [0.757, 1.27, 8.622], [10.086, 7.746, 5.208], [2.122, 8.178, 5.729], [5.171, 1.916, 14.483], [9.531, 3.873, 11.475], [7.41, 8.107, 5.297], [7.438, 3.297, 8.31], [5.656, 2.397, 9.805], [5.612, 6.641, 6.544], [7.361, 7.454, 9.485], [4.892, 7.976, 9.447], [5.364, 5.053, 6.504], [1.093, 6.741, 11.918], [3.068, 3.381, 11.464], [6.166, 9.104, 7.368], [8.04, 3.655, 6.833], [1.613, 4.017, 11.379], [0.229, 5.057, 9.406], [8.746, 8.193, 9.128], [9.86, 1.13, 7.817], [10.104, 10.245, 10.672], [3.208, 2.122, 10.409], [0.558, 2.581, 9.501], [2.357, 2.89, 5.31], [8.885, 9.7, 9.713], [7.858, 6.061, 16.412], [6.804, 4.389, 6.023], [0.249, 3.815, 10.489], [1.598, 4.3, 7.32], [6.487, 9.113, 11.364], [5.981, 8.136, 6.06], [4.882, 0.934, 11.927], [1.528, 5.65, 5.109], [4.626, 1.301, 10.354], [9.491, 1.085, 6.23], [6.104, 3.749, 9.066], [8.904, 10.156, 5.778], [3.611, 9.394, 7.556], [0.962, 7.053, 5.791], [4.166, 4.54, 11.212], [9.012, 7.016, 12.647], [9.879, 7.374, 9.981], [0.874, -0.007, 9.629], [6.494, 4.775, 10.227], [4.193, 1.44, 13.338], [6.16, 7.839, 10.506], [8.875, 8.168, 7.504], [4.966, 9.235, 8.447], [0.256, 5.11, 7.823], [5.696, 6.715, 11.598], [10.148, 7.446, 11.628], [3.306, 9.262, 5.956], [3.375, 9.592, 14.885], [4.837, 0.055, 9.376], [8.444, 2.309, 6.01], [2.904, 7.142, 23.74], [2.872, 0.666, 20.157], [2.9, 1.892, 23.743], [7.992, 10.113, 14.002], [6.402, 9.582, 23.798], [8.528, 8.74, 17.899], [4.649, 1.932, 21.788], [10.542, 2.404, 14.43], [9.903, 5.77, 22.268], [4.653, 3.185, 23.372], [1.154, 8.434, 23.37], [2.93, 9.799, 18.276], [8.151, 8.434, 23.37], [8.471, 3.781, 18.881], [1.146, 7.504, 19.664], [6.078, 2.964, 19.03], [8.152, 1.934, 21.788], [1.153, 3.184, 23.371], [2.767, 4.753, 18.312], [2.903, 9.582, 23.802], [9.926, 1.107, 19.947], [1.154, 4.656, 21.982], [1.148, 1.933, 21.786], [2.903, 4.333, 23.8], [9.901, 7.138, 23.74], [8.15, 7.184, 21.785], [6.372, 8.424, 19.484], [2.202, 6.641, 13.649], [6.401, 7.141, 23.74], [9.903, 4.33, 23.793], [4.342, 8.361, 17.826], [2.905, 11.02, 22.273], [1.334, 2.053, 19.697], [6.402, 1.892, 23.743], [6.402, 5.771, 22.269], [6.428, 5.94, 20.167], [9.945, 8.699, 20.026], [9.945, 5.042, 18.196], [6.515, 4.788, 18.563], [8.152, 9.907, 21.982], [6.402, 11.021, 22.272], [9.903, 9.578, 23.794], [6.403, 4.332, 23.797], [7.982, 1.906, 19.554], [4.65, 7.182, 21.783], [1.119, 8.828, 18.111], [4.613, 11.051, 18.111], [3.954, 5.917, 13.788], [2.828, 10.269, 16.243], [4.652, 4.655, 21.983], [4.652, 8.433, 23.37], [0.787, 3.547, 18.388], [6.715, 4.874, 16.463], [8.153, 3.185, 23.371], [9.954, 10.142, 18.083], [8.242, 7.683, 19.657], [4.652, 9.905, 21.984], [3.126, 3.148, 19.492], [4.617, 7.317, 19.568], [4.664, 1.706, 19.677], [9.904, 11.02, 22.27], [1.156, 9.907, 21.984], [2.903, 5.77, 22.27], [8.152, 4.657, 21.981], [6.414, 0.763, 20.224], [9.874, 6.069, 19.979], [9.293, 5.318, 16.192], [2.844, 5.972, 20.11], [7.365, 7.345, 15.657], [9.903, 1.888, 23.743], [1.152, 7.181, 21.786], [10.331, 10.668, 16.236], [9.766, 4.461, 13.733], [3.304, 2.796, 12.974], [4.929, 9.189, 14.903], [7.545, 1.818, 12.289], [8.025, 6.256, 18.074], [2.299, 8.467, 14.396], [4.887, 4.22, 14.947], [6.365, 9.545, 17.235], [2.943, 8.503, 19.924], [2.21, 7.238, 9.622], [4.652, 5.612, 18.254], [1.614, 1.976, 16.017], [1.206, 6.1, 18.071], [6.8, 8.323, 13.547], [8.132, 0.81, 17.986], [1.114, 5.387, 14.537], [10.099, 10.554, 13.953], [1.413, 0.903, 18.138]]}, "run_times": ["melt and quench of 2 cells with the learned potential PET-MAD, 64 runs (162 atoms): 4,202 to 8,250 s each on 4 vCPUs (AMD EPYC).", "r²SCAN relaxation, 127 runs (162 atoms): 141 to 1,299 s each on 16 vCPUs (AMD EPYC, Intel Xeon).", "HSE06 single point, 4 runs (162 atoms): 503 to 770 s each on 16 vCPUs (AMD EPYC, Intel Xeon)."]}